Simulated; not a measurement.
{"formula": "FeIrAs4", "space_group": "P2/m", "property": "Mössbauer parameters", "of": {"nucleus": "193Ir"}, "method": {"name": "r²SCAN", "program": "dft", "known_error": "These runs use the DFT code's usual PAW data, as the ground state did."}, "notes": ["The hyperfine field rests on the calculated magnetic order, leaves out its orbital and dipolar parts, which can be as large, and isn't given as a value. It has hardly been tested at this nucleus, and may be several times off.", "Spin–orbit coupling is left out, which can move the gradients at and beside Ir. In our tests it moved some heavy elements' by next to nothing, and Bi's in Bi₂Se₃ by over half.", "The gradients are those of the magnetic state, whose order, uneven filling of the orbitals or slight distortion can give a site a gradient or an asymmetry that the structure's symmetry forbids.", "The gradient at Ir depends on how its open d shell is filled, which spin–orbit coupling, left out here, can change. In our tests on four salts of Fe with nearly degenerate d orbitals, the splittings were mostly 1.6 to 3 times too large.", "The remaining notes are on the crystal's structure and ground state.", "r²SCAN puts the magnetic metals Cr, Fe and Co too low in energy beside many of their compounds, so one that has been made can seem unstable, most of all where that element is among its competing phases.", "r²SCAN can give a metal moments that are too large, or that the real one lacks, and can choose the wrong order."], "caution": "The crystal's structure or ground state is in some doubt; see the notes after the results.", "structure": {"cell": {"a": 5.251, "b": 3.098, "c": 6.053, "beta": 89.97}, "sites": [["Fe", "1a", 0, 0, 0], ["Ir", "1h", 0.5, 0.5, 0.5], ["As", "2m", 0.1677, 0, 0.6434], ["As", "2n", 0.312, 0.5, 0.1244]], "relaxed_in": "r²SCAN", "starting_structure": "a calculated one, made by putting other elements into a structure from the Materials Project or the Crystallography Open Database and relaxing it with the learned potential PET-OMat"}, "values": {"sites": {"Ir": {"isomer_shift_mm_per_s": -0.37, "quadrupole_splitting_mm_per_s": 5.28, "Vzz_1e21_V_per_m2": 32.4, "asymmetry": 0.58, "Vzz_axis": "along b", "contact_hyperfine_field_T": null}}}, "ground_state": {"method": "r²SCAN", "program": "dft", "energy_above_hull_meV_per_atom": 68, "magnetic_order": "antiferromagnetic", "kind_of_order_is_decided_in_this_method": false}, "notes_on_the_results": {"notes": ["The parameters are for atoms at rest. Velocities are for the γ ray of 73 keV. The splitting has the sign of eQVzz, for the ground level's tabulated quadrupole moment Q of +751 mb (Stone, IAEA, INDC(NDS)-0833, 2021).", "At Ir the calculation gives a contact hyperfine field of size 31.1 T.", "By Löwdin's projections in the DFT code, Ir's d orbitals hold 7.98 electrons, and dxy + dx²−y² − (dxz + dyz)/2 − dz² is +0.07, with z along the axis of Vzz. These counts move charge from anions to cations, so they compare only between sites with like neighbours, and to about 0.03 electron. A positive imbalance makes Vzz more positive, but uneven p orbitals, which aren't counted, often outweigh it.", "The isomer shift is against Ir metal, from the density at the nucleus by a straight line that is fitted to the measured shifts of 7 sites. So few sites make the known error itself unsure, and five of them are complex ions, which we calculated in salts of our own choice.", "The remaining notes are on the crystal's structure and ground state.", "The magnetic order is undecided, since the lowest states are too close to rank with confidence."]}, "run_times": {"this_property": ["r²SCAN single point with electric field gradients (12 atoms, 936 k-points, spin-polarised): 1.9 min on 16 vCPUs (Intel Xeon).", "r²SCAN single point with electric field gradients on a coarser k-mesh as a check (12 atoms, 432 k-points, spin-polarised): 62 s on 16 vCPUs (Intel Xeon).", "r²SCAN single point (12 atoms, 432 k-points, spin-polarised): 60 s on 16 vCPUs (AMD EPYC).", "Together these used 62 vCPU-minutes."]}}